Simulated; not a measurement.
{"formula": "MoFe2Pt", "space_group": "I-4m2", "property": "plasma frequency and Fermi velocity", "method": {"name": "r²SCAN", "program": "The DFT code and BoltzTraP2 26.3.1", "known_error": "In our tests on 28 metals, its plasma frequencies missed the measured ones by 13% in the median and were mostly too high, most of all in the magnets Fe and FeSn, at 1.7 and 2.6 times the measured."}, "notes": ["BoltzTraP2 interpolated the bands from 330 irreducible k-points. The sums over the Fermi surface are at 300 K, without spin–orbit coupling. The plasma frequency is Drude's, unscreened. All electrons are taken to have one mean free path λ, which isn't calculated. Correlations that make electrons heavier are left out.", "These are the figures of the magnetic order that is given, and can change much with that order.", "The remaining notes are on the crystal's structure and ground state.", "r²SCAN puts the magnetic metals Cr, Fe and Co too low in energy beside many of their compounds, so one that has been made can seem unstable, most of all where that element is among its competing phases.", "r²SCAN can give a metal moments that are too large, or that the real one lacks, and can choose the wrong order."], "structure": {"cell": {"a": 3.734, "c": 7.794}, "sites": [["Mo", "2a", 0, 0, 0], ["Fe", "2b", 0, 0, 0.5], ["Fe", "2c", 0, 0.5, 0.25], ["Pt", "2d", 0, 0.5, 0.75]], "relaxed_in": "r²SCAN", "starting_structure": "a calculated one from the Alexandria database"}, "values": {"plasma_frequency_eV": 3.73, "rms_fermi_velocity_1e5_m_per_s": 3.32, "resistivity_times_mean_free_path_1e-16_ohm_m2": 13.1, "lowest_plasma_frequency_eV": 3.12, "highest_plasma_frequency_eV": 4.0, "resistivity_times_mean_free_path_along_best_axis_1e-16_ohm_m2": 11.9, "resistivity_times_mean_free_path_along_worst_axis_1e-16_ohm_m2": 16.7, "spin_polarisation_of_current_percent": -39}, "ground_state": {"method": "r²SCAN", "program": "dft", "energy_above_hull_meV_per_atom": 154, "magnetic_order": "ferrimagnetic"}, "notes_on_the_results": {"notes": ["The plasma frequency is 4.00 eV in the ab plane and 3.12 along c, with a root mean square of 3.73.", "The resistivity times λ is 11.9 × 10⁻¹⁶ Ω m² in the ab plane and 16.7 along c, with a harmonic mean of 13.1.", "The mean plasma frequency is 2.06 eV for the majority spin and 3.10 eV for the minority spin, which add in squares. In these sums the two spins have 0.25 and 0.41 states per eV and atom, with root-mean-square velocities of 2.97 and 3.51 × 10⁵ m/s. With one relaxation time, the current's spin polarisation is 39%, in favour of the minority spin."]}, "run_times": {"this_property": ["r²SCAN single point with band energies, 3 runs (4 atoms, 4,000 k-points, spin-polarised): from 10 s (bands at 153 k-points) to 13 s (bands at 320 k-points) on 16 vCPUs (AMD EPYC), summing to 34 s.", "BoltzTraP2, band interpolation and Boltzmann transport, 2 runs (4 atoms, 9 bands): 8 s (153 irreducible k-points) and 10 s (330 irreducible k-points) on 4 vCPUs (AMD EPYC).", "Together these used 10 vCPU-minutes."]}}